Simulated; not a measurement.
{"formula": "Cd2Re2O7", "space_group": "Fd-3m", "property": "relaxed structure and ground state", "method": {"name": "r²SCAN+D3", "program": "dft", "in_general": "The crystal is relaxed with density functional theory in a plane-wave PAW code, using r²SCAN+D3, with spin. That is r²SCAN, a meta-GGA functional, with the D3(BJ) correction for dispersion forces. DFT starts from a learned potential's guess (PET-MAD or PET-OMat) where that lies near the starting structure, and from the starting structure too where the guess goes far. A few collinear magnetic orders are tried wherever a moment survives, and the relaxation keeps the starting symmetry unless such an order lowers it. All this is at 0 K, for perfectly ordered crystals, without zero-point energy, spin–orbit coupling or a Hubbard U. D3 adds an attraction between pairs of atoms, whose strength goes by their elements and their numbers of neighbours. It is used with Becke–Johnson damping and without its three-body term. D4 has one, but its pair terms differ too, since they depend on charges and have other fitted numbers. In the binding between layers, chains or molecules, that difference outweighed the triples in about half of 38 crystals that we compared. For some elements the pairs' strength can change abruptly with the number of neighbours, which put steps of up to 75 meV per atom in the energies of their measured crystals as we scaled the cells. Such steps turned up with Cr, Mn, Fe, Co, Ni, Ge, Mo, Tc, Ru, Pd, In, Sn, W, Re, Tl and Pb, though seldom with some of them.", "caveats": ["The ground state's runs didn't search the filling of the open d or f shell, so a state of lower energy, perhaps with a gap, may have been missed."]}, "notes": ["The Re ions lie on a symmetry axis with their d level partly filled, and no run started from a Jahn–Teller distortion that alternates from ion to ion. So r²SCAN+D3 could have missed a gap that needs such a distortion, or an order of the orbitals or charges.", "The dispersion term of r²SCAN+D3 can change abruptly with an atom's number of neighbours. As we scaled measured crystals' cells, this put steps of up to 8 meV per atom in the energies of some with Re. We didn't check this crystal or its elements' references for such a step. One could make its cell and energy wrong."], "values": {"volume_Å3_per_atom": 12.08, "density_g_per_cm3": 8.86, "formation_energy_eV_per_atom": -1.561, "band_gap_eV": 0.0, "magnetic_order": "antiferromagnetic", "net_spin_moment_μB_per_formula_unit": 0.0, "largest_atomic_spin_moment_μB": 0.9}, "structure": {"origin_choice": 2, "cell": {"a": 10.205}, "sites": [["Cd", "16c", 0, 0, 0], ["Re", "16d", 0.5, 0.5, 0.5], ["O", "8a", 0.125, 0.125, 0.125], ["O", "48f", 0.4312, 0.125, 0.125]], "relaxed_in": "r²SCAN+D3", "starting_structure": "a measured one from the Crystallography Open Database", "before_relaxation": {"space_group": "Fd-3m", "origin_choice": 2, "cell": {"a": 10.219}, "sites": [["Cd", "16c", 0, 0, 0], ["Re", "16d", 0.5, 0.5, 0.5], ["O", "8a", 0.125, 0.125, 0.125], ["O", "48f", 0.4411, 0.125, 0.125]]}}, "measured": ["Measured at an unlisted temperature: a = 10.219 Å (Donohue et al., Inorganic Chemistry 4, 1152, 1965; COD 4344503). The relaxed volume is 0.4% smaller. In the measured cell, the relaxed fractional coordinates put every atom within 0.11 Å of its measured place."], "notes_on_the_results": {"notes": ["Relaxed Cd₂Re₂O₇: space group Fd-3m, 22 atoms in the primitive cell, 12.08 Å³ per atom, 8.86 g/cm³", "Neighbours: Cd has 8 O (2 at 2.21 and 6 at 2.58 Å, the nearest two 180° apart). Re has 6 O at 1.94 Å [ReO₆ octahedron]. O1 has 4 Cd at 2.21 Å. O2 has 2 Re at 1.94 Å (137° apart) and 2 Cd at 2.58 Å. The shortest Cd–Cd distance is 3.61 Å, Cd–Re 3.61 Å and Re–Re 3.61 Å.", "Formation energy: −1.561 eV per atom, from hcp Cd (space group P6_3/mmc), hcp Re (space group P6_3/mmc) and O₂ molecules.", "Magnetism: undecided, since the lowest states are too close to rank with confidence. One has a net moment of 4.0 μB per formula unit, and the results here are for another, which is antiferromagnetic, with no net moment. Spins are opposed in 1/4 of the Re–Re pairs at 3.61 Å. The spins form (111) layers 2.9 Å apart, two up and two down. The moments within atomic spheres, whose radii are about 0.4 of each atom's shortest bond and so grow with it, are Re ±0.90 and ±0.65; O2 ±0.07 and ±0.02 μB.", "This is the lowest state found from six collinear starts. On the structure relaxed from parallel spins, rougher runs with fewer k-points give the states these energies in meV per Re, by the share of Re–Re pairs that are opposed: parallel, 0; this order (1/4 at 3.61 Å and half at 6.25 Å), +2.1; 1/3 at 3.61 Å and 2/3 at 6.25 Å, +23; 2/3 at 3.61 Å and 1/3 at 6.25 Å, +73. With each relaxed and with the full k-points, this state lies 3.8 meV per Re below parallel spins. The list leaves out further states, from +82 up.", "This order strains the crystal by up to 0.2% and shifts atoms by up to 0.05 Å, which is averaged out in the structure above. Before that averaging, 3/4 of Re has 6 O (1 at 1.93, 3 at 1.94 and 2 at 1.95 Å) and 1/4 has 6 O (3 at 1.92 and 3 at 1.93 Å).", "Band gap (r²SCAN+D3): none, so it is a metal. The density of states at the Fermi level, averaged over about 0.1 eV, is 0.24 per eV per atom."]}, "run_times": {"this_calculation": ["r²SCAN+D3 single point, 4 runs (22 atoms, 4×4×4 k-mesh): from 6 s to 36 s (both of those: spin-polarised, light settings) on 4 vCPUs (AMD EPYC), summing to 59 s.", "r²SCAN+D3 single point, 8 runs (spin-polarised): from 6 s (22 atoms, 7×7×7 k-mesh) to 75 s (44 atoms, 256 k-points) on 16 vCPUs, summing to 3.4 min.", "r²SCAN+D3 relaxation, 3 runs (spin-polarised): from 7 s (22 atoms, 5×5×5 k-mesh, 5 steps) to 89 s (44 atoms, 108 k-points, 6 steps) on 16 vCPUs, summing to 2.7 min.", "r²SCAN+D3 single point with band energies (44 atoms, 256 k-points, bands at 68 k-points, spin-polarised): 97 s on 16 vCPUs (AMD EPYC).", "s-dftd3, D3 dispersion energies at several volumes (22 atoms): 2 s on 4 vCPUs (AMD EPYC).", "Together these used 2.1 vCPU-hours."]}}